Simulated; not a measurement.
{"formula": "FeAl2S4", "space_group": "I-4", "property": "refractive index and optical absorption", "method": {"name": "r²SCAN by independent particles, moved to HSE06's gap, without excitons, local fields, phonons or spin–orbit coupling", "program": "dft", "known_error": "We have no test on magnets, and in our tests on 54 other crystals with direct gaps over 1.2 eV, it missed the refractive index measured below the gap by 3% on average."}, "notes": ["HSE06 can open a false gap in a magnetic chalcogenide, pnictide or intermetallic compound of V, Cr, Fe, Co or Ni that is really a metal, or make a real gap far too wide: in one of our tests three times the measured one.", "The onsets share the error of HSE06's gap. In our tests on 44 magnetic insulators of 3d metals, HSE06 missed the measured gap, mostly an edge of absorption, by 0.7 eV on average, and was usually too wide.", "The remaining notes are on the crystal's structure and ground state.", "r²SCAN can choose the wrong magnetic order, or give one to a crystal that really has none."], "caution": "Some of these results are doubtful; see the notes after them.", "values": {"refractive_index_at_long_wavelengths": 2.06, "electronic_permittivity": 4.25, "refractive_index_at_589_nm": 2.11, "refractive_index_at_589_nm_by_polarisation": {"across c": 2.11, "along c": 2.12}, "birefringence_at_long_wavelengths": 0.008, "birefringence_at_589_nm": 0.011, "abbe_number": 27, "onset_of_direct_absorption_at_1_per_μm_eV": 3.28, "onset_above_band_gap_eV": 0.18, "onset_of_direct_absorption_at_10_per_μm_eV": 5.27, "direct_absorption_at_589_nm_per_μm": 0, "efficiency_of_an_ideal_solar_cell_0.5_μm_thick_by_direct_absorption_percent": 1.8}, "structure": {"cell": {"a": 5.392, "c": 10.174}, "sites": [["Fe", "2a", 0, 0, 0], ["Al", "2b", 0, 0, 0.5], ["Al", "2c", 0, 0.5, 0.25], ["S", "8g", 0.2403, 0.2463, 0.3724]], "relaxed_in": "r²SCAN", "starting_structure": "a calculated one from the Alexandria database"}, "ground_state": {"method": "r²SCAN", "program": "dft", "energy_above_hull_meV_per_atom": 0, "magnetic_order": "antiferromagnetic"}, "notes_on_the_results": {"notes": ["Every transition is moved up by 2.42 eV, which makes the least direct gap 3.28 eV, as in HSE06. The band gap in HSE06 is 3.09 eV, and without phonons nothing is absorbed between the two.", "The transition across r²SCAN's least direct gap is forbidden or nearly so: its Kane energy 2|p|²/m is under 0.01 eV. No transition at that point up to 3.0 eV higher has a mean Kane energy of 1 eV.", "The polarisations' onsets lie close together: their spread, from where one reaches 1 per μm to where all do, is 0.05 eV.", "Up to 10 eV, the mean ε₂, smoothed by 0.1 eV, has peaks of 0.58 at 3.6 eV and 2.1 at 5.7 eV.", "Sunlight (AM1.5G) offers 1.4 mA/cm² above the band gap of 3.09 eV, of which a film 500 nm thick on a mirror, with no reflection at its front, absorbs 0.7 by direct transitions. With only the radiative loss of a perfect absorber with that gap, a film's efficiency would be 1.8%. That is as uncertain as the absorption near the edge.", "The shift exceeds the gap that it corrects, so the strength of the absorption near the edge is uncertain. Where that absorption is strong, the index is uncertain too, even at long wavelengths. In a magnet one shift for all transitions is crude, and those within an ion's own shell, which colour many such crystals, are missing.", "The order of its spins splits polarisations that the given structure makes alike, so the spread of the onsets is unsure, and the birefringence may owe something to that order.", "The remaining notes are on the crystal's structure and ground state.", "Without a U, the gap in r²SCAN of a compound with moments on an open d shell can be several times too narrow."]}, "run_times": {"this_property": ["HSE06 single point with band energies (14 atoms, 32 k-points, bands at 6 k-points, spin-polarised): 1.7 min on 16 vCPUs (Intel Xeon).", "r²SCAN single point with independent-particle optics (14 atoms, 128 k-points, 64-point k-mesh for the optics, 113 bands, k·p interpolation between the k-points, spin-polarised): 72 s on 16 vCPUs (Intel Xeon).", "r²SCAN single point with independent-particle optics (14 atoms, 128 k-points, 1 k-point for the optics, 31 empty bands, spin-polarised): 3.2 min on 16 vCPUs (Intel Xeon).", "Together these used 98 vCPU-minutes."]}}